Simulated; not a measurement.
{"series": "Zn vacancy at the dislocations of ZnS", "what_changes": "the dislocation", "about": "These values are gathered from the members' own records, and the series may have further members that aren't given here. A pair of members is compared in the methods that have both. The methods disagree on it if two put it in opposite orders, each by more than any stated margin, and it's otherwise too close to tell if one is within that margin. Signs are counted likewise. A percentage is null where the mean size is within the margin. Agreement between methods doesn't show that they're right.", "quantities": [{"quantity": "the binding energy at the best place found, with the Fermi level at mid-gap unless a note says otherwise, in eV (positive for attraction)", "methods_and_checks": ["Plane-wave PAW DFT, on periodic arrays of dislocations 1 to 4 nm apart. r²SCAN relaxed the structures, and the other methods are single points. This kind of calculation missed its small check against measurements. In Si, r²SCAN binds neutral O 44% and neutral B 90% more strongly than measured, and neutral Au 53% more weakly, though measurements average over sites. A weaker check of sites, mostly against images of nitride alloys, passed with 9 of 10: in eight cases in GaN, AlN and diamond (four from one experiment) r²SCAN puts the solute on the observed side of the core, as its size alone would, and in GaN it picks the dislocation that gathers more Al, but not the one that gathers more Mg. Binding energies in other hosts, and the charge levels, are unchecked."], "members": [{"member": "30° Shockley partial (S core)", "note": "Its charge is 0 at the core and −2 in the perfect crystal.", "r²SCAN": 0.25, "HSE06": 0.73, "dielectric-dependent r²SCAN hybrid": 0.5}, {"member": "30° Shockley partial (Zn core)", "note": "Its charge is −2 at the core and −2 in the perfect crystal. Its record lists doubts."}, {"member": "perfect screw dislocation (shuffle set)", "note": "Its charge is −2 at the core and −2 in the perfect crystal.", "r²SCAN": 0.8, "HSE06": 0.76, "dielectric-dependent r²SCAN hybrid": 0.83}]}]}